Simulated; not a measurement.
{"formula": "KTlPb2Cl6", "space_group": "R3", "property": "electric field gradients and quadrupole couplings", "method": {"name": "r²SCAN+rVV10", "program": "dft", "known_error": "In our tests on 74 crystals, 83 quadrupole couplings of various elements lay typically 10% from the measured ones, and within 25% four times in five, though small ones can be far off."}, "notes": ["The gradients are for atoms at rest. Vzz is the tensor's principal value of largest size. A coupling is the size of eQVzz/h, for the isotope's tabulated quadrupole moment Q (Stone, IAEA, INDC(NDS)-0833, 2021). A site's number counts its element's sites in the structure's order.", "Spin–orbit coupling is left out, which can move the gradients at and beside Tl and Pb. In our tests it moved some heavy elements' by next to nothing, and Bi's in Bi₂Se₃ by over half.", "We haven't compared a gradient at Tl, Pb1 and Pb2 with measurement, so the known error doesn't cover it.", "The remaining notes are on the crystal's structure and ground state.", "Without spin–orbit coupling, the gap in r²SCAN+rVV10 of a halide of Tl or Pb is typically about 10% too narrow.", "With spin–orbit coupling a gap in r²SCAN+rVV10 is usually too narrow, so it needn't be nearer the real one than the gap without."], "structure": {"cell": {"a": 7.827, "c": 18.131}, "sites": [["K", "3a", 0, 0, 0], ["Tl", "3a", 0, 0, 0.4941], ["Pb", "3a", 0, 0, 0.2278], ["Pb", "3a", 0, 0, 0.7244], ["Cl", "9b", 0.0693, 0.3733, 0.2921], ["Cl", "9b", 0.0818, 0.7157, 0.7963]], "relaxed_in": "r²SCAN+rVV10", "starting_structure": "a calculated one from the Alexandria database"}, "values": {"sites": {"K": {"Vzz_1e21_V_per_m2": 1.07, "asymmetry": 0.0, "isotope": "39K", "quadrupole_coupling_size_MHz": 1.56, "highest_NQR_line_MHz": 0.779}, "Tl": {"Vzz_1e21_V_per_m2": 4.1, "asymmetry": 0.0}, "Pb1": {"Vzz_1e21_V_per_m2": 1.01, "asymmetry": 0.0}, "Pb2": {"Vzz_1e21_V_per_m2": 0.103, "asymmetry": 0.0}, "Cl1": {"Vzz_1e21_V_per_m2": 6.28, "asymmetry": 0.11, "Vzz_axis": "at 16° to its shortest bond (to Pb)", "isotope": "35Cl", "quadrupole_coupling_size_MHz": 12.4, "highest_NQR_line_MHz": 6.21}, "Cl2": {"Vzz_1e21_V_per_m2": 7.41, "asymmetry": 0.23, "Vzz_axis": "at 14° to its shortest bond (to Pb)", "isotope": "35Cl", "quadrupole_coupling_size_MHz": 14.6, "highest_NQR_line_MHz": 7.39}}}, "ground_state": {"method": "r²SCAN+rVV10", "program": "dft", "energy_above_hull_meV_per_atom": 56, "magnetic_order": "none"}, "notes_on_the_results": {"notes": ["By Löwdin's projections, Cl1's p orbital along the axis of Vzz holds 1.74 electrons, and the two across it 1.89 each on average; Cl2's p orbital along the axis of Vzz holds 1.73 electrons, and the two across it 1.90 each on average. These counts move charge from anions to cations, so they compare only between sites with like neighbours, and to about 0.03 electron. In our tests an imbalance of under 0.2 electron followed the gradient poorly."]}, "run_times": {"this_property": ["r²SCAN+rVV10 single point with electric field gradients (10 atoms, 5×5×5 k-mesh): 33 s on 4 vCPUs (Intel Xeon).", "r²SCAN+rVV10 single point (10 atoms, 5×5×5 k-mesh): 32 s on 4 vCPUs (Intel Xeon).", "Together these used 4.3 vCPU-minutes."]}}